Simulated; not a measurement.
{"formula": "Cu3Ag", "space_group": "Cmmm", "property": "electric field gradients and quadrupole couplings", "method": {"name": "r²SCAN", "program": "dft", "known_error": "In our tests on 74 crystals, 83 quadrupole couplings of various elements lay typically 10% from the measured ones, and within 25% four times in five, though small ones can be far off."}, "caution": "Some of these results are doubtful; see the notes after them.", "values": {"sites": null}, "structure": {"cell": {"a": 5.44, "b": 14.135, "c": 2.697}, "sites": [["Cu", "4e", 0.25, 0.25, 0], ["Cu", "4g", 0.2191, 0, 0], ["Cu", "4j", 0, 0.1296, 0.5], ["Ag", "4j", 0, 0.3802, 0.5]], "relaxed_in": "r²SCAN", "starting_structure": "a calculated one from the Open Quantum Materials Database"}, "ground_state": {"method": "r²SCAN", "program": "dft", "energy_above_hull_meV_per_atom": 100, "magnetic_order": "none"}, "notes_on_the_results": {"notes": ["The gradients are for atoms at rest. Vzz is the tensor's principal value of largest size, in 10²¹ V/m², and η its asymmetry. C_Q is the size of eQVzz/h, for ⁶³Cu, which has spin 3/2 and Q = −220 mb (Stone, IAEA, INDC(NDS)-0833, 2021). A site's number counts its element's sites in the structure's order. None is given as a value, since a gradient at Cu didn't settle.", "The gradient at Cu1 didn't settle, since its Vzz of about −0.16 changes by 0.11 on a coarser mesh of k-points.", "The gradient at Cu2 didn't settle, since its Vzz of about −0.14 changes by 0.10 on a coarser mesh of k-points.", "The gradient at Cu3 didn't settle, since its Vzz of about −0.17 changes by 0.06 on a coarser mesh of k-points.", "Vzz at other sites: Ag +1.29.", "At another element's site that isn't called unsure, a coarser mesh of k-points may change the gradient by up to a quarter, or by 0.04 × 10²¹ V/m² where it is small.", "The remaining notes are on the crystal's structure and ground state.", "Another structure of this formula, one from OQMD in space group P4/nmm, lies 42 meV per atom below the crystal."]}, "run_times": {"this_property": ["r²SCAN single point with electric field gradients, 2 runs (8 atoms): 34 s (1,728 k-points) and 93 s (4,032 k-points) on 16 vCPUs (Intel Xeon)."]}}